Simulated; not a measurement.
{"title": "On fluorinated monoclinic HfO₂(-111), with 18.3 F per nm², one Hf atom takes 2 NH₂ in exchange for the surface's halide", "sort": "ligand exchange", "process": "A model of a step in thermal atomic layer etching. Materials and reagents are varied systematically, so this pair needn't be a known or workable etch.", "surface": "fluorinated monoclinic HfO₂(-111), with 18.3 F per nm². The reacting atom is one of the top Hf atoms, chosen for its bonds to F. As prepared it has 5 F and 3 O as neighbours, of which 1 F is terminal. But the starting surface here is a rebuilt form that a search found, 1.19 eV below the prepared one in r²SCAN+rVV10, in which the Hf atom has already come out onto the surface, 6.3 Å from its site, and has 6 F as neighbours. An O and an F have also traded sites 8 Å from that atom, which gives 0.2 eV of that gain.", "notation": "Each energy is that of its equation's right side less the left, so it's negative where energy is released. What isn't in square brackets is a gas.", "series": [{"series": "On fluorides and fluorinated surfaces, a metal atom takes 2 NH₂ in exchange for the surface's halide", "what_changes": "the surface", "here": "fluorinated monoclinic HfO₂(-111), with 18.3 F per nm²"}, {"series": "On fluorinated monoclinic HfO₂(-111), with 18.3 F per nm², one Hf atom takes 2 of an anionic ligand in exchange for the surface's halide", "what_changes": "the ligand", "here": "NH₂"}, {"series": "On fluorinated monoclinic HfO₂(-111), with 18.3 F per nm², one Hf atom takes one NH₂ after another", "what_changes": "their number", "here": 2}], "method": {"slab": "The slab was cut from the bulk crystal, with 3 trilayers, of which the lowest is held. Some of the top layer's O were each exchanged for two F, at places that were sought with the learned potential PET-MAD and ranked in r²SCAN+rVV10. That layer is an oxyfluoride, with about a quarter of the F below the surface. Its back has the same ending, which is held too. For this record DFT relaxed all but the 48 held atoms of the slab's 132 (Hf₃₆O₄₈F₄₈), in a periodic cell of 11.87 by 12.09 Å at 114° (1.31 nm²) that is 30 Å high.", "dft": "Plane-wave PAW DFT in our DFT code, with a cutoff of 570 eV (around which the plane waves fade out), the Γ point alone, Gaussian smearing of 0.02 eV and a dipole correction. Each gas is one molecule in a box, at the same cutoff. Structures were converged on r²SCAN+rVV10's own forces, to 0.03 eV/Å unless a doubt says otherwise, by our optimiser, in which a learned potential only chooses the next point. Each energy is then a single point with a search for lower electronic states, magnetic ones included. The values in HSE06-D3(BJ), rev-vdW-DF2, RPBE and ωB97M-V are such single points on r²SCAN+rVV10's structures, and not those methods' own minima or saddles. RPBE has no dispersion term, so can put a state that dispersion binds, as it does a large adsorbed molecule, far too high.", "search": "Each changed surface was searched with the potential PET-MAD-S 1.6, learned from r²SCAN without spin, with D3(BJ) added, in 432 to 816 relaxations from random starts, short hot dynamics, ligands placed anew and hops of anions. Only forms in which every ligand is whole and bonded to the reacting atom, and no other metal atom has moved by over 1.6 Å, were counted. Those counts include a deeper search, from new starts and with more moves of anions, for the starting surface, the surface with 1 NH₂ on its Hf atom and 1 F fewer, the surface with 2 NH₂ on its Hf atom and 2 F fewer and the surface without its Hf atom and 4 F. The prepared surface stays the start unless DFT puts another form over 0.1 eV lower. A further search began from a form of the state before that DFT had relaxed. More starts were then made from these states' forms and their relatives' (with other ligands, or more or fewer, on this slab or a like one), and most were first relaxed and ranked with a second learned potential. Such a start led DFT to the given form of [the starting surface], [the surface with 1 NH₂ on its Hf atom and 1 F fewer], [the surface with 2 NH₂ on its Hf atom and 2 F fewer] and [the surface without its Hf atom and 4 F]. This record's counts and times leave out that ranking, and the starts that weren't kept. Molecules' shapes and spins were searched with the learned potential OrbMol-v2. DFT relaxed the lowest one or few of each, and its own lowest is given. A lower form may exist."}, "known_errors": ["This sort missed our check against the temperatures at which chlorosilanes and TiCl₄ begin to etch fluoride powders, which tests only an order. Over 17 cases, the energy of an atom's whole removal from one flat face in r²SCAN+rVV10 put 28 of 38 like pairs (74%) in the measured order, where the mark was 75% and chance gives 50%. Those cases rest on seven slabs, and no other ligand or sort of surface was tested.", "A search with twice the effort and another seed led DFT to a form of one of the changed surfaces over 0.1 eV lower in 11 of 46 repeated cases (by up to 1.33 eV). Those repeats were made without any deeper search. On halides, slabs with 1.5 to 2.1 times the atoms changed 12 cases' energies by 0.076 eV on average (2.1% of their mean size), and by at most 0.22. VASP, on the same structures and where it found the same total moments, changed 26 cases' energies by 0.035 eV on average (1.3% of their mean size), and by at most 0.18. A finer k-mesh changed 24 cases' energies by 0.007 eV on average (0.2% of their mean size), and by at most 0.08.", "With two or more ligands on the atom, one search alone can miss a far lower form. ", "Molecules and crystals passed our check of the changes between like cases, against measured or tabulated enthalpies, which include the vibrations that these energies lack. r²SCAN+rVV10's mean errors, with their shares of the enthalpies' mean size, were 0.17 eV (5%) for 19 sublimations of halides, 0.10 eV (9%) for 13 gaseous dimers and adducts, 0.31 eV (33%) for 9 gas reactions that each exchange two to four F for Cl (half of it from InF₃ alone) and 0.33 eV (35%) for 4 reactions that form gaseous acetylacetonates. In the first two groups its values mostly lie above the enthalpies. On r²SCAN+rVV10's structures the four shares were 4, 8, 50 and 52% in HSE06-D3(BJ); 11, 10, 39 and 46% in rev-vdW-DF2; 43, 42, 41 and 53% in RPBE; 4, 5, 35 and 24% in ωB97M-V.", "Energies are electronic ones, extrapolated to no smearing, with no zero-point, thermal or entropy terms and no spin–orbit coupling. They hold for this slab and coverage, and the slab's size wasn't varied for this case.", "These are differences between minima. No barrier was calculated, nor any decomposition of the ligands, and each gas is the one written molecule, though some would condense or form larger ones."], "doubts": ["Some of these results are doubtful; see the notes after them."], "values": [{"quantity": "energy to take up the last ligand from its acid", "definition": "[the surface with 1 NH₂ on its Hf atom and 1 F fewer] + NH₃ → [the surface with 2 NH₂ on its Hf atom and 2 F fewer] + HF", "eV": {"r²SCAN+rVV10": 0.7, "HSE06-D3(BJ)": 0.47, "rev-vdW-DF2": 0.56, "ωB97M-V": 0.66}}, {"quantity": "energy for the atom to leave with its ligands", "definition": "[the surface with 2 NH₂ on its Hf atom and 2 F fewer] → [the surface without its Hf atom and 4 F] + HfF₂(NH₂)₂", "eV": {"r²SCAN+rVV10": 3.81, "HSE06-D3(BJ)": 3.62, "rev-vdW-DF2": 3.02, "RPBE": 0.92, "ωB97M-V": 3.9}, "agreement": "The 4 methods with dispersion agree on the sign, and span 0.88 eV, or 23% of r²SCAN+rVV10's value. RPBE, without dispersion, has the same sign as r²SCAN+rVV10."}, {"quantity": "energy for the atom to leave as its plain halide", "definition": "[the starting surface] → [the surface without its Hf atom and 4 F] + HfF₄", "eV": {"r²SCAN+rVV10": 2.78, "HSE06-D3(BJ)": 2.59, "rev-vdW-DF2": 2.19, "RPBE": 1.03, "ωB97M-V": 2.87}, "agreement": "The 4 methods with dispersion agree on the sign, and span 0.68 eV, or 24% of r²SCAN+rVV10's value. RPBE, without dispersion, has the same sign as r²SCAN+rVV10."}, {"quantity": "energy of the whole removal from this site", "definition": "[the starting surface] + 2 NH₃ → [the surface without its Hf atom and 4 F] + HfF₂(NH₂)₂ + 2 HF", "eV": {"r²SCAN+rVV10": 5.19, "HSE06-D3(BJ)": 4.84, "rev-vdW-DF2": 4.52, "RPBE": 3.43, "ωB97M-V": 5.18}, "agreement": "The 4 methods with dispersion agree on the sign, and span 0.67 eV, or 13% of r²SCAN+rVV10's value. RPBE, without dispersion, has the same sign as r²SCAN+rVV10."}], "notes": ["With 1 NH₂, 1 of the surface's own O has changed site. That state's energy includes this, on which the methods can differ much.", "With 1 NH₂, the Hf atom has moved 6.5 Å from its place in the rebuilt surface.", "With 2 NH₂, 1 of the surface's own O has changed site. That state's energy includes this, on which the methods can differ much.", "With 2 NH₂, the Hf atom has moved 6.4 Å from its place in the rebuilt surface."], "states": {"about": "All of these are r²SCAN+rVV10's, unless a key names another method. An atom's number is its place in the cell, and a bonded neighbour is any atom within about 1.3 times the sum of the covalent radii. A slab's gap and edges are those of the whole thin slab at its k-points, surface states and underside included, so they aren't the material's own. Where a molecule has no bound empty level, its LUMO is a state of its box. The dipole is the whole cell's, and is positive where its positive end is on top. Numbers differ from state to state. Positions are those of the reacting atom, its ligands and their bonded neighbours, or of the atoms around a vacancy, with the vacuum along +z.", "each": [{"state": "the starting surface", "formula": "Hf₃₆O₄₈F₄₈", "other_starts_relaxed_by_dft_lie_higher_by_eV": [0.22, 0.35, 0.62, 0.67, 0.68, 0.76, 0.77, 0.9, 1.19], "bonded_neighbours_Å": {"Hf112": "F127 1.88, F131 1.89, F95 1.89, F125 2.19, F130 2.20, F128 2.22"}, "bonds_that_tie_it_to_the_surface_Å": {"Hf112": [2.19, 2.2, 2.22]}, "bader_charges_e": {"Hf112": 2.85}, "gap_eV": {"r²SCAN+rVV10": 5.09, "HSE06-D3(BJ)": 6.27}, "band_edges_from_the_vacuum_eV": {"r²SCAN+rVV10": {"highest_filled": -9.91, "lowest_empty": -4.83}, "HSE06-D3(BJ)": {"highest_filled": -10.78, "lowest_empty": -4.51}}, "dipole_e_Å": -0.24, "positions_Å": "F95 0.26 -3.77 18.75; Hf112 -0.50 -2.18 18.07; F125 -1.22 -0.74 16.59; F127 -1.98 -1.86 19.19; F128 0.85 -2.43 16.33; F130 -1.84 -3.41 16.84; F131 0.70 -0.86 18.68"}, {"state": "the surface with 1 NH₂ on its Hf atom and 1 F fewer", "formula": "Hf₃₆NH₂O₄₈F₄₇", "other_starts_relaxed_by_dft_lie_higher_by_eV": [0.51, 0.61, 0.7, 0.72, 1.22, 1.3, 1.41, 1.41], "bonded_neighbours_Å": {"Hf112": "F100 1.88, F127 1.98, F124 2.03, F131 2.04, N132 2.19, O109 2.33"}, "bonds_that_tie_it_to_the_surface_Å": {"Hf112": [1.98, 2.03, 2.04, 2.33]}, "ligands'_bonds_to_metal_atoms_Å": ["NH₂: N132–Hf107 2.25, N132–Hf112 2.19"], "rise_from_its_starting_place_Å": -0.8, "bader_charges_e": {"Hf112": 2.8, "N132": -1.37, "sum over the ligands": -0.55}, "gap_eV": {"r²SCAN+rVV10": 5.08, "HSE06-D3(BJ)": 6.26}, "dipole_e_Å": 0.31}, {"state": "the surface with 2 NH₂ on its Hf atom and 2 F fewer", "formula": "Hf₃₆N₂H₄O₄₈F₄₆", "other_starts_relaxed_by_dft_lie_higher_by_eV": [0.47, 0.49, 0.64, 0.98, 0.98, 1.42, 1.42, 1.42, 1.44], "bonded_neighbours_Å": {"Hf112": "F100 1.88, F130 1.89, F127 2.19, F124 2.22, N134 2.21, N131 2.25"}, "bonds_that_tie_it_to_the_surface_Å": {"Hf112": [2.19, 2.22]}, "ligands'_bonds_to_metal_atoms_Å": ["NH₂: N131–Hf107 2.23, N131–Hf112 2.25", "NH₂: N134–Hf112 2.21, N134–Hf114 2.24"], "bader_charges_e": {"Hf112": 2.75, "N131": -1.35, "N134": -1.36, "sum over the ligands": -1.11}, "gap_eV": {"r²SCAN+rVV10": 4.7, "HSE06-D3(BJ)": 5.79}, "band_edges_from_the_vacuum_eV": {"r²SCAN+rVV10": {"highest_filled": -9.05, "lowest_empty": -4.35}, "HSE06-D3(BJ)": {"highest_filled": -9.85, "lowest_empty": -4.06}}, "dipole_e_Å": 0.05, "positions_Å": "F100 -5.91 2.79 19.07; Hf107 -4.34 1.99 14.57; Hf112 -5.57 1.63 17.63; Hf114 -7.60 -0.22 15.02; F124 -6.90 3.10 16.63; F127 -4.24 0.63 16.21; F130 -4.77 0.36 18.78; N131 -4.16 3.01 16.54; H132 -4.41 3.98 16.73; H133 -3.23 2.87 16.92; N134 -7.26 0.28 17.18; H135 -7.09 -0.58 17.71; H136 -8.14 0.65 17.55"}, {"state": "NH₃", "formula": "NH₃", "bonded_neighbours_Å": {"H1": "N2 1.01"}, "bader_charges_e": {"H1": 0.35, "N2": -1.05}}, {"state": "HF", "formula": "HF", "bonded_neighbours_Å": {"H1": "F2 0.92"}, "bader_charges_e": {"H1": 0.72, "F2": -0.72}}, {"state": "the surface without its Hf atom and 4 F", "formula": "Hf₃₅O₄₈F₄₄", "other_starts_relaxed_by_dft_lie_higher_by_eV": [0.29, 0.32, 0.35, 0.35, 0.69, 0.93, 1.0, 1.0, 1.02, 1.18], "bonded_neighbours_Å": {"F124": "Hf105 1.89", "F126": "Hf111 1.89", "F121": "Hf103 1.89", "Hf105": "F124 1.89, F100 2.22, O93 2.11, O110 2.14, O88 2.18, O86 2.21, O80 2.23", "F123": "Hf106 1.90", "Hf112": "F127 1.87, F116 2.10, F99 2.22, F113 2.43, O85 2.05, O110 2.12, O88 2.14", "Hf106": "F123 1.90, F119 2.18, O89 2.10, O108 2.12, O85 2.14, O91 2.23, O79 2.27"}, "gap_eV": {"r²SCAN+rVV10": 5.04, "HSE06-D3(BJ)": 6.23}, "dipole_e_Å": -0.01, "positions_Å": "Hf105 -3.50 9.35 14.50; Hf106 2.61 13.06 14.53; Hf112 -0.61 10.79 15.18; F121 -6.46 10.78 16.63; F123 2.82 12.85 16.41; F124 -3.72 9.42 16.38; F126 -7.11 7.24 16.94"}, {"state": "HfF₂(NH₂)₂", "formula": "HfN₂H₄F₂", "bonded_neighbours_Å": {"Hf1": "F2 1.90, F3 1.90, N7 2.01, N4 2.01"}, "bader_charges_e": {"Hf1": 2.62, "F2": -0.72, "F3": -0.72, "N4": -1.36, "N7": -1.35}, "homo_lumo_gap_eV": {"r²SCAN+rVV10": 5.79, "HSE06-D3(BJ)": 6.28}, "positions_Å": "Hf1 7.58 8.20 7.30; F2 8.29 9.66 6.31; F3 6.26 7.28 6.29; N4 6.73 8.90 8.99; H5 5.95 9.54 9.03; H6 7.00 8.67 9.93; N7 9.05 6.95 7.85; H8 8.95 5.95 8.00; H9 10.03 7.19 7.94"}, {"state": "HfF₄", "formula": "HfF₄", "bonded_neighbours_Å": {"Hf1": "F5 1.89, F2 1.89, F4 1.89, F3 1.89"}, "bader_charges_e": {"Hf1": 2.78, "F5": -0.69}}]}, "notes_on_the_results": {"doubts": ["In the surface with 1 NH₂ on its Hf atom and 1 F fewer, 4 atoms that lay over 6 Å from the site have moved by over 0.9 Å, so its energy includes a wider rearrangement, and may depend on the cell.", "In the surface with 2 NH₂ on its Hf atom and 2 F fewer, 4 atoms that lay over 6 Å from the site have moved by over 0.9 Å, so its energy includes a wider rearrangement, and may depend on the cell."]}, "run_times": ["r²SCAN+rVV10 relaxation in our DFT code, with the learned potential PET-MAD choosing the steps, 46 runs (127 to 136 atoms): 49 to 285 s each on 16 vCPUs (AMD EPYC, AMD EPYC 9755, Intel Xeon).", "r²SCAN+rVV10 single point in our DFT code, with a search for lower electronic states, 46 runs (127 to 136 atoms): 107 to 522 s each on 16 vCPUs (AMD EPYC, AMD EPYC 9755, Intel Xeon, Intel Xeon 6975P-C).", "search for low forms with the learned potential PET-MAD and D3(BJ), 12 runs (127 to 136 atoms): 794 to 7,821 s each on 16 vCPUs (AMD EPYC, Intel Xeon).", "search for low forms with the learned potential PET-MAD and D3(BJ), 2 runs (132 atoms): 2,645 to 3,143 s each on 32 vCPUs (AMD EPYC).", "rev-vdW-DF2 single point in our DFT code, with a search for lower electronic states, 5 runs (127 to 136 atoms): 71 to 203 s each on 16 vCPUs (AMD EPYC, AMD EPYC 9755).", "RPBE single point in our DFT code, with a search for lower electronic states, 5 runs (127 to 136 atoms): 51 to 168 s each on 16 vCPUs (AMD EPYC, AMD EPYC 9755).", "HSE06-D3(BJ) single point in our DFT code, with a search for lower electronic states, 5 runs (127 to 136 atoms): 23 to 31 s each on one H100.", "ωB97M-V single point in our DFT code, with a search for lower electronic states, 5 runs (127 to 136 atoms): 56 to 73 s each on one H100.", "search for a molecule's low forms with the learned potential OrbMol-v2, 4 runs (2 to 9 atoms): 16 to 31 s each on 8 vCPUs (AMD EPYC, Intel Xeon).", "r²SCAN+rVV10 relaxation of a molecule in our DFT code, with the learned potential OrbMol-v2 choosing the steps, 4 runs (2 to 9 atoms): 12 to 108 s each on 16 vCPUs (AMD EPYC, Intel Xeon).", "r²SCAN+rVV10 single point of a molecule in our DFT code, with a search for lower electronic states, 4 runs (2 to 9 atoms): 32 to 81 s each on 8 vCPUs (AMD EPYC, Intel Xeon).", "rev-vdW-DF2 single point of a molecule in our DFT code, with a search for lower electronic states, 4 runs (2 to 9 atoms): 18 to 50 s each on 8 vCPUs (AMD EPYC, Intel Xeon).", "RPBE single point of a molecule in our DFT code, with a search for lower electronic states, 4 runs (2 to 9 atoms): 9 to 29 s each on 8 vCPUs (AMD EPYC, Intel Xeon).", "HSE06-D3(BJ) single point of a molecule in our DFT code, with a search for lower electronic states, 2 runs (2 to 4 atoms): 19 to 54 s each on 8 vCPUs (AMD EPYC, Intel Xeon).", "ωB97M-V single point of a molecule in our DFT code, with a search for lower electronic states, 2 runs (2 to 4 atoms): 66 to 191 s each on 8 vCPUs (AMD EPYC, Intel Xeon).", "HSE06-D3(BJ) single point of a molecule in our DFT code, with a search for lower electronic states (9 atoms): 12 s on one H100.", "ωB97M-V single point of a molecule in our DFT code, with a search for lower electronic states, 2 runs (5 to 9 atoms): 17 s each on one H100.", "HSE06-D3(BJ) single point of a molecule in our DFT code, with a search for lower electronic states (5 atoms): 11 s on one H200."]}